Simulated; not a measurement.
{"formula": "Al10Si2O19", "space_group": "Cmc2_1", "property": "spin–orbit splittings at the band edges", "method": {"name": "r²SCAN with spin–orbit coupling", "program": "dft", "known_error": "In our tests on 11 semiconductors with no atom heavier than tellurium, r²SCAN's split-off energies were typically 5% under the measured ones (in Carrier and Wei, arXiv:cond-mat/0403409), while its gaps are usually too narrow, and its spin splittings have had only one test against measurement (Sakano et al., arXiv:1205.3005)."}, "notes": ["The bands, and so the gap, were made self-consistent with spin–orbit coupling, with no atom moved.", "Coordinates of k are in the reciprocal axes of the conventional cell.", "The remaining notes are on the crystal's structure and ground state.", "The gap in r²SCAN is typically 20 to 30% too narrow, by our tests."], "values": {"r²SCAN_gap_without_the_coupling_eV": 4.22, "r²SCAN_gap_with_the_coupling_eV": 4.22, "valence_top_at": "near k = (0.21, 0.96, 0)", "conduction_bottom_at": "Γ", "valence_spin_splitting_meV": 2, "conduction_spin_splitting_meV": 0, "conduction_spin_splitting_coefficient_α_eV_Å": "under 0.05"}, "structure": {"cell": {"a": 5.865, "b": 29.972, "c": 7.607}, "sites": [["Al", "4a", 0, 0.0248, 0.0012], ["Al", "4a", 0, 0.1016, 0.3426], ["Al", "4a", 0, 0.2816, 0], ["Al", "4a", 0, 0.3553, 0.3689], ["Al", "4a", 0, 0.3976, 0.849], ["Al", "4a", 0, 0.4697, 0.5187], ["Al", "8b", 0.2427, 0.4408, 0.1726], ["Al", "8b", 0.2455, 0.1896, 0.1862], ["Si", "4a", 0, 0.1195, 0.9625], ["Si", "4a", 0, 0.258, 0.3623], ["O", "4a", 0, 0.0256, 0.607], ["O", "4a", 0, 0.08, 0.1179], ["O", "4a", 0, 0.0989, 0.7688], ["O", "4a", 0, 0.1576, 0.276], ["O", "4a", 0, 0.229, 0.1229], ["O", "4a", 0, 0.2841, 0.5594], ["O", "4a", 0, 0.3044, 0.2302], ["O", "4a", 0, 0.3353, 0.8201], ["O", "4a", 0, 0.4021, 0.2447], ["O", "4a", 0, 0.4221, 0.6476], ["O", "4a", 0, 0.476, 0.1003], ["O", "8b", 0.2318, 0.151, 0.9864], ["O", "8b", 0.2437, 0.2302, 0.3797], ["O", "8b", 0.2453, 0.0912, 0.4591], ["O", "8b", 0.2473, 0.4682, 0.3903]], "relaxed_in": "r²SCAN", "starting_structure": "a calculated one from the Materials Project"}, "ground_state": {"method": "r²SCAN", "program": "dft", "energy_above_hull_meV_per_atom": 81, "magnetic_order": "none"}, "notes_on_the_results": {"notes": ["Without the coupling, neither edge is a threefold level that lies clear of the other bands, so no split-off energy is given.", "Spins at the valence edge: the band's two branches lie 2.4 meV apart. The edge is a valley away from the k-points at which time reversal makes them meet, so it has no linear coefficient.", "Spins at the conduction edge: the band's two branches lie within 1 meV of each other. Near Γ they have no splitting that is linear in k, or one with a coefficient under 0.05 eV Å.", "The remaining notes are on the crystal's structure and ground state.", "Another structure of this formula, one from the Materials Project in space group Pm, lies 7 meV per atom below the crystal."]}, "run_times": {"this_property": ["r²SCAN+SOC single point with band energies (62 atoms, 20 k-points, with a search for the band edges over many further k-points): 3.6 min on 16 vCPUs (AMD EPYC)."]}}